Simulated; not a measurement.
{"formula": "Cu3In2GaSe6", "space_group": "C2", "property": "point defect", "of": {"defect": "interstitial H"}, "method": {"name": "HSE06 supercell at one k-point, with the atoms held where r²SCAN left them after a search in PBEsol, and corrected for its size", "program": "VASP 6.6.1, with our DFT code for the band gap and the permittivities, and pydefect 0.10.1 for the correction", "known_error": "Hydrogen's levels were 0.09 eV from measured ones on average in eight semiconductors."}, "notes": ["Only its likeliest places were calculated, so a lower one may have been missed. Only the nearest neighbours are listed, so longer bonds may be left out.", "The remaining notes are on the crystal's structure and ground state.", "r²SCAN puts Cu's and Ag's filled d levels too high, so such a compound's gap is typically 0.6 to 1.1 eV too narrow, and can close."], "caution": "Some of these results are doubtful; see the notes after them.", "structure": {"cell": {"a": 8.107, "b": 11.491, "c": 12.828, "beta": 108.41}, "sites": [["Cu", "2a", 0, 0, 0], ["Cu", "2b", 0, 0.2508, 0.5], ["Cu", "4c", 0.1661, 0.502, 0.3288], ["Cu", "4c", 0.1717, 0.7517, 0.8412], ["In", "2a", 0, 0.501, 0], ["In", "2b", 0, 0.7516, 0.5], ["In", "4c", 0.1656, 1.0014, 0.3295], ["Ga", "4c", 0.1659, 0.2509, 0.8318], ["Se", "4c", 0.0745, 0.6287, 0.6802], ["Se", "4c", 0.0765, 0.8686, 0.1552], ["Se", "4c", 0.089, 0.3692, 0.1752], ["Se", "4c", 0.0968, 0.1321, 0.6652], ["Se", "4c", 0.2306, 0.3798, 0.4897], ["Se", "4c", 0.2326, 0.1303, -0.0034]], "relaxed_in": "r²SCAN", "starting_structure": "a calculated one from the Materials Project"}, "values": {"host_band_gap_eV": 0.95, "stable_charges": [1, -1], "further_charges_may_be_stable": true, "transition_levels": [{"charges": "+1/-1", "above_valence_band_eV": 0.92, "below_conduction_band_eV": 0.03}]}, "ground_state": {"method": "r²SCAN", "program": "our DFT code", "energy_above_hull_meV_per_atom": 4, "magnetic_order": "none"}, "notes_on_the_results": {"notes": ["Charges from +1 to −1 were calculated, in a supercell of 72 atoms whose images lie 11.5 Å apart. There, at one mean-value k-point, away from Γ, VASP relaxed twelve defect structures with PBEsol, and then, with r²SCAN, the best at each charge that the defect held. A relaxation stops, often at its first step in the second functional, once it is predicted to gain under 4 meV more in the first or 8 meV in the second, and that gain is counted. One that runs out of steps may have up to 50 meV left. The size correction (after Kumagai and Oba) uses a static permittivity of 11.7 to 12.3 by axis, from our DFT code's perturbation theory with r²SCAN. That functional gives this crystal a direct gap of only 0.20 eV, so the permittivity is a rough one, from a coarse k-mesh that avoids the points of high symmetry.", "VASP then ran HSE06 on two of the defect's structures and on the perfect cell, with the atoms held. Those are the states that were stable in r²SCAN or might become so, and the hybrid hasn't tested any other charge. The valence-band top is the perfect cell's highest level, moved by r²SCAN's step from its k-point to the true top, and the gap of 1.0 eV is HSE06's by our DFT code.", "As the Fermi level rises through the gap, the defect's charge goes from +1 to −1. (+1/−1) lies 0.92 eV above the valence-band top and 0.03 eV below the conduction-band bottom. It takes more than one electron at once, but there the charge 0 lies 0.02 eV higher by a hydrogen-like estimate, so near that a negative U isn't shown.", "Counting from the valence-band top, the study from r²SCAN's energies, in the same gap, has (+1/−1) at 0.91 eV.", "At a charge of +1, it has 1 Se at 1.56 Å and 1 Cu at 1.82 Å. At a charge of −1, it has 1 Ga at 1.65 Å and 1 In at 2.18 Å.", "At a charge of +1, HSE06 leaves a force of 0.7 eV/Å, net of any in the perfect cell, on an atom, so that state might gain up to some tenths of an eV by relaxing.", "The level (+1/−1) lies so near the conduction-band bottom that the charge −1 may not be stable."]}, "run_times": {"this_property": ["Our DFT code, r²SCAN single point (24 atoms, 18 k-points): 31 s on 4 vCPUs (AMD EPYC).", "Our DFT code, HSE06 single point, 2 runs (24 atoms, 30 k-points): 5.0 to 5.2 min each on 32 vCPUs (AMD EPYC).", "Our DFT code, HSE06 single point with band energies (24 atoms, 30 k-points, bands at 5 k-points): 8.4 min on 32 vCPUs (AMD EPYC).", "Our DFT code, r²SCAN single point with band energies (24 atoms, 45 k-points, bands at 4 k-points): 22 s on 16 vCPUs (AMD EPYC).", "Our DFT code, r²SCAN DFPT permittivity and Born charges with their ground state (24 atoms, 18 k-points): 20 min on 16 vCPUs (AMD EPYC).", "Our DFT code, r²SCAN DFPT Γ-point phonons with their ground state (24 atoms, 18 k-points): 3.8 min on 16 vCPUs (AMD EPYC).", "pydefect, finite-size charge corrections, 14 runs: 2 to 4 s each on 4 vCPUs (AMD EPYC), summing to 42 s.", "Its runs, timed or not, include those on the perfect crystal, and the semilocal search for the defect's structures."]}}